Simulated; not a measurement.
{"material": "amorphous Al₅₇B₄₃ oxide", "nominal_atomic_percent": {"Al": 22.8, "B": 17.2, "O": 60.0}, "how_its_cells_were_made": "The learned potential PET-MAD-S 1.6 cooled 6 melts of about 100 atoms (starting temperature 3300 to 3700 K) at 90 to 100 K/ps, with its pressure corrected to DFT's, to 45% of their starting temperature, and then to 300 K in a few ps. VASP, in r²SCAN+rVV10 without spin, then relaxed each glass's atoms and volume at 0 K. Springs kept the hot anions from pairing. So fast a quench leaves more disorder than a real glass has, and the composition may really crystallise or unmix.", "caution": "Some of these results are doubtful; see the notes after them.", "cell": "Number 2 of 6. One cell's values scatter about the glass's.", "atoms_in_the_cell": {"Al": 23, "B": 17, "O": 60}, "structure": {"method": "A learned potential's quench, last relaxed in r²SCAN+rVV10 by our DFT code.", "cubic_cell_side_angstrom": 10.291, "positions_angstrom": {"Al": [[9.66, 8.83, 7.45], [6.95, 4.72, 5.33], [6.13, 0.06, 6.7], [0.75, 6.72, 6.58], [7.7, 1.02, 2.97], [1.76, 7.91, 9.55], [9.65, 6.18, 3.67], [2.61, 8.84, 1.95], [3.52, 5.75, 0.97], [7.48, 3.87, 7.96], [0.29, 2.32, 4.14], [6.2, 7.84, 4.62], [2.88, 8.64, 7.04], [4.04, 0.04, 9.43], [1.95, 4.95, 9.02], [4.46, 4.38, 4.29], [3.27, 1.5, 5.53], [7.62, 4.58, 2.73], [0.01, 2.5, 9.31], [3.64, 5.42, 6.79], [4.54, 0.91, 1.69], [1.52, 9.71, 5.03], [5.5, 8.02, 7.66]], "B": [[8.13, 6.46, 6.39], [8.13, 7.2, 1.37], [9.04, 0.43, 5.5], [1.54, 4.81, 4.68], [0.22, 7.55, 1.53], [5.49, 1.64, 4.33], [4.96, 4.52, 9.28], [2.75, 3.13, 1.24], [9.32, 2.71, 1.63], [7.21, 6.72, 9.63], [8.57, 0.41, 8.8], [6.87, 0.96, 0.16], [9.31, 4.99, 9.38], [8.45, 8.8, 3.86], [7.78, 2.06, 5.59], [2.64, 2.34, 8.15], [4.1, 6.71, 3.02]], "O": [[8.19, 5.74, 9.57], [1.23, 8.35, 0.9], [10.04, 9.92, 6.06], [1.54, 3.13, 8.68], [7.25, 6.6, 5.33], [7.01, 2.03, 4.33], [8.22, 3.51, 1.51], [6.17, 4.49, 3.67], [6.45, 6.96, 8.56], [9.02, 3.69, 8.83], [5.58, 0.86, 3.08], [2.95, 10.11, 6.13], [2.9, 9.03, 8.81], [7.94, 5.26, 6.95], [9.27, 1.9, 5.36], [2.96, 2.54, 6.87], [8.62, 4.72, 4.21], [4.03, 7.26, 7.07], [7.29, 3.1, 6.36], [3.6, 9.92, 0.95], [8.16, 6.22, 2.3], [0.6, 7.93, 8.27], [1.87, 5.65, 7.37], [4.95, 5.05, 0.24], [1.12, 3.82, 3.87], [3.28, 2.16, 1.81], [7.47, 1.16, 9.22], [5.17, 4.9, 5.91], [3.88, 5.35, 2.81], [9.38, 7.91, 4.1], [2.85, 4.9, 5.12], [7.61, 0.73, 1.26], [0.53, 6.54, 2.35], [5.27, 9.76, 8.17], [4.7, 7.25, 4.07], [2.04, 9.27, 3.45], [3.66, 7.38, 1.89], [1.59, 1.27, 4.69], [2.4, 4.24, 0.73], [1.59, 8.12, 5.95], [9.21, 7.24, 6.67], [2.58, 6.43, 9.92], [6.03, 3.85, 8.79], [8.67, 10.2, 4.12], [9.25, 7.96, 1.16], [7.06, 7.38, 0.53], [8.33, 9.43, 8.36], [3.21, 1.5, 9.03], [7.17, 8.61, 3.41], [0.03, 2.57, 0.74], [0.61, 5.79, 5.02], [6.19, 8.69, 6.15], [0.26, 5.34, 9.59], [5.48, 1.0, 0.2], [7.74, 0.7, 6.25], [4.35, 2.58, 4.31], [9.81, 0.95, 8.71], [5.16, 0.94, 5.55], [9.4, 1.96, 2.83], [3.8, 4.64, 8.47]]}}, "density": {"method": "The volume that VASP's r²SCAN+rVV10 gave after the learned potential's quench.", "known_error": "It was 4% from the measured density (root mean square) in 45 oxide glasses and dense films.", "g_per_cm3": 2.69}, "thermal_conductivity": {"method": "Calculated by the harmonic theory of Allen and Feldman, in r²SCAN+rVV10 without spin, by our plane-wave PAW DFT code. That relaxed the cell's atoms again at its volume, to 0.003 eV/Å, and found its force constants by perturbation theory, at 500 eV and Γ. They were interpolated to 4×4×4 wavevectors, with the long-ranged forces of the Born charges. A mode's diffusivity sums its couplings to the others by the heat flux, and we gave that sum's delta function a Gaussian's standard deviation of 1.7 meV, which is four spacings of the lower half of the modes. The modes have Bose–Einstein statistics, and the structure is frozen at every temperature. Anharmonicity, the long free paths of sound waves, any electrons' heat and a film's interfaces are left out.", "known_error": "It usually reads low, and it failed its check on films. For about 55 bulk oxide glasses at room temperature, it gave a median 0.8 of the measured value, and 0.65 to 1.1 for eight in ten. About a quarter of those were measured as diffusivities, which we multiplied by our own heat capacities. For 19 oxide and nitride films the median was 0.8 too, but that range was 0.5 to 1.6, and it predicted the changes between one laboratory's films no better than assuming none. In–Zn and In–Ga–Zn oxides read 0.45 to 0.75, and no oxide of Hf or Zr could be checked. Other temperatures are nearly unchecked, and the cold values can be much lower still, as Si₃N₄'s was at 100 K.", "at_300_k_w_per_m_k": 1.04, "along_x_y_and_z_at_300_k_w_per_m_k": [1.1, 0.98, 1.05], "by_temperature_w_per_m_k": {"100 K": 0.449, "150 K": 0.669, "200 K": 0.834, "250 K": 0.954, "300 K": 1.04, "400 K": 1.16, "500 K": 1.23, "600 K": 1.28}}, "dielectric_response": {"method": "Perturbation theory in r²SCAN+rVV10 by our DFT code, on a shifted 2×2×2 mesh, with the ions' part from the harmonic modes at Γ. One soft mode can dominate that part in a cell.", "known_error": "These weren't themselves checked against measurements. In 356 oxide cells both constants were a median 2% above those of a method in VASP, whose static constant erred by about 25% against measured oxides. That one was 1.6 to 1.8 times too high for five of nine films with much La or Zr, and only 0.4 to 0.6 of the four highest measured constants, those of Nb₂O₅, SrTa₂O₆, LaLuO₃ and a bismuth borate.", "electronic_dielectric_constant": 2.57, "static_dielectric_constant": 6.36, "mean_born_charges_e": {"Al": 2.81, "B": 2.19, "O": -1.7}}, "notes_on_the_results": {"caution": ["In this cell, as last relaxed in r²SCAN+rVV10 by our DFT code, boron has only two neighbours within 2 Å at 1 of 17 sites. The learned potential's fast quench often leaves such atoms, which a real glass needn't have. In r²SCAN+rVV10, cells with them typically have a harmonic mode at 1,800 to 2,100 cm⁻¹, which cells without them lack."]}, "run_times": ["r²SCAN+rVV10 relaxation, perturbation theory with a field and Allen–Feldman sums in our DFT code (100 atoms): 347 s on 16 vCPUs (AMD EPYC)."]}